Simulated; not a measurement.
{"formula": "AlPSe4", "space_group": "C2/c", "property": "band gap", "method": {"name": "HSE06, without phonons or spin–orbit coupling, but for the values that name the coupling", "program": "dft", "known_error": "In our tests on 150 semiconductors to which it gave 1 to 4 eV, HSE06 missed the measured gap by 0.3 eV on average, and was up to about 1 eV too narrow in ionic ones."}, "notes": ["HSE06's band edges were sought on its k-mesh, at points where the ground state's bands lie at or near their edges, and where its own levels pointed to a narrower gap. So a place that symmetry doesn't fix is usually taken from those bands, and is only rough.", "Coordinates of k are in the reciprocal axes of the conventional cell."], "caution": "The crystal's structure or ground state is in some doubt; see the notes after the results.", "structure": {"cell": {"a": 11.157, "b": 5.969, "c": 11.223, "beta": 115.99}, "sites": [["Al", "4e", 0, 0.0608, 0.25], ["P", "4e", 0, 0.5603, 0.25], ["Se", "8f", 0.046, 0.2113, 0.9211], ["Se", "8f", 0.1722, 0.3333, 0.2953]], "relaxed_in": "r²SCAN+rVV10", "starting_structure": "a calculated one from the Open Quantum Materials Database"}, "values": {"band_gap_eV": 2.28, "gap_type": "indirect", "valence_top_at": "near k = (0.65, 0, −0.34)", "conduction_bottom_at": "zone-boundary point k = (1, 0, 0)", "least_direct_gap_eV": 2.39, "least_direct_gap_at": "zone-boundary point k = (1, 0, 0)", "band_gap_with_spin_orbit_eV": 2.29}, "ground_state": {"method": "r²SCAN+rVV10", "program": "dft", "energy_above_hull_meV_per_atom": 18, "band_gap_eV": 1.64, "magnetic_order": "none"}, "notes_on_the_results": {"notes": ["The gap with spin–orbit coupling is HSE06's, plus the 0.01 eV that the coupling adds to the gap in r²SCAN on this structure.", "The remaining notes are on the crystal's structure and ground state.", "The crystal's relaxation began in space group P-1 with 12 atoms in the primitive cell, and ended within 0.03 Å of the higher symmetry of space group C2/c.", "The crystal lies 18 meV per atom above another structure of this formula, one built by analogy with a form of AlPS₄, in space group P-42c."]}, "run_times": {"this_property": ["HSE06 single point with band energies (12 atoms, 32 k-points, bands at 5 k-points): 43 s on 16 vCPUs (AMD EPYC).", "r²SCAN single point (12 atoms, 32 k-points): 10 s on 4 vCPUs (AMD EPYC).", "r²SCAN single point (12 atoms, 140 k-points): 17 s on 16 vCPUs (AMD EPYC).", "r²SCAN single point with band energies (12 atoms, 32 k-points, bands at 112 k-points): 12 s on 16 vCPUs (AMD EPYC).", "r²SCAN single point with band energies, 2 runs (12 atoms, 32 k-points): 12 s (bands at 15 k-points) and 15 s (bands at 22 k-points) on 4 vCPUs (AMD EPYC).", "r²SCAN+SOC single point with band energies (12 atoms, 32 k-points, with a search for the band edges over many further k-points): 29 s on 16 vCPUs (AMD EPYC).", "Together these used 29 vCPU-minutes.", "Of these, the runs added for a study of the band edges with spin–orbit coupling (methods run: r²SCAN, r²SCAN+SOC) used 18 vCPU-minutes.", "A calculation may also rest on runs that weren't added for it."]}}